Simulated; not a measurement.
{"formula": "MgMnGe", "space_group": "P4/nmm", "property": "phonon-limited electrical resistivity", "method": {"name": "Harmonic phonons and their coupling to each spin's electrons by linear response in PBEsol, without spin–orbit coupling, and then the Boltzmann equation with the spins held in the ground state's order, whose result our own script scales to the converged plasma energies", "program": "dft", "known_error": "It leaves out magnons and disorder of the spins, and in our tests it gave 0.24 to 0.79 times the measured resistivities of seven magnets that are ordered at 300 K, and Fe's current a polarisation of 21%, against 77% measured in a film (arXiv:2412.20531)."}, "notes": ["The mesh of phonons stands for a supercell 12 Å wide.", "The resistivity that is given without an axis is the inverse of the conductivity's mean over directions, any mean free path is a mean too, and each plasma energy a root mean square.", "Magnons and disorder of the spins are left out. They add to the resistivity and mix the two spins' currents, the more so the nearer the ordering temperature is, which isn't calculated here.", "A magnet's phonons are interpolated plainly, with no correction from the mesh for the Fermi surface, which can put λ a fifth or more off.", "These numbers are for spins that are held in order, which can itself make directions differ. If the real crystal orders only below 300 K, or not at all, then at 300 K its current isn't polarised, and any disordered moments may scatter more than the phonons do.", "It's in PBEsol since we don't run r²SCAN's linear response on magnets.", "The remaining notes are on the crystal's structure and ground state.", "r²SCAN can give a metal moments that are too large, or that the real one lacks, and can choose the wrong order.", "r²SCAN's large moments on Mn made several metals' volumes over 5% too large in our tests."], "caution": "Some of these results are doubtful; see the notes after them.", "structure": {"origin_choice": 2, "cell": {"a": 4.012, "c": 6.538}, "sites": [["Mg", "2c", 0.25, 0.25, 0.3377], ["Mn", "2a", 0.75, 0.25, 0], ["Ge", "2c", 0.25, 0.25, 0.7556]], "relaxed_in": "r²SCAN", "starting_structure": "a measured one from the Crystallography Open Database"}, "values": {"resistivity_300K_microohm_cm": 89, "resistivity_by_axis_300K_microohm_cm": {"a": 73, "c": 160}, "current_weighted_mean_free_path_300K_nm": 3.4, "size_of_the_currents_spin_polarisation_percent": 0, "carriers_by_spin": {"each": {"plasma_energy_eV": 1.4, "states_at_fermi_level_per_eV_per_atom": 0.35, "electron_phonon_coupling_lambda": 0.33, "transport_electron_phonon_coupling": 0.33}}}, "ground_state": {"method": "r²SCAN", "program": "dft", "energy_above_hull_meV_per_atom": 0, "magnetic_order": "antiferromagnetic"}, "notes_on_the_results": {"notes": ["The values aren't for the structure given, but for the one to which it relaxes again in PBEsol, where its volume is 7.4% smaller. The moments within its atoms' spheres are 29% below the ground state's.", "The two spins conduct alike along every direction, so the current isn't polarised.", "Any mean free path isn't scaled to the converged plasma energies, and its convergence wasn't checked. With an eighth of the points on the mesh for the Fermi surface, the resistivity differs by up to 20%. For a spin that carries much of the current, the density of states on the mesh for the Fermi surface is 5% below the converged one, so λ is probably about as much too low. The phonons' own mesh wasn't refined. At q = (0.5, 0, 0), q = (0.5, 0, 0.5), q = (0.5, 0.5, 0) and q = (0.5, 0.5, 0.5) in the reciprocal axes of the cell that is given, where a distortion would double the primitive cell, the phonons are merely interpolated, so an instability there could be missed."]}, "run_times": {"this_property": ["PBEsol single point, 2 runs (6 atoms, spin-polarised): 5 s (96 k-points) and 21 s (968 k-points) on 4 vCPUs (Intel Xeon 6975P-C).", "PBEsol relaxation (6 atoms, 384 k-points, spin-polarised, 7 steps): 34 s on 4 vCPUs (Intel Xeon Platinum 8175M).", "PBEsol DFPT electron–phonon coupling with its ground state and Boltzmann resistivity (6 atoms, 486 k-points, 18-point q-mesh, 9,216-point fine k- and q-mesh, spin-polarised): 9.4 min on 60 vCPUs (AMD EPYC).", "Together these used 9.4 vCPU-hours."]}}